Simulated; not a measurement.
{"formula": "TbCrTeO6", "space_group": "P-31c", "property": "altermagnetism and spin splitting", "method": {"name": "r²SCAN+U (U = 1 eV on Cr)", "program": "our DFT code", "known_error": "Its classing of a given order agreed with a second analysis for all 137 antiferromagnets in our tests, so it is as sure as the calculated order and structure."}, "notes": ["These values belong to the calculated collinear order, which may well not be the real one, and another order would have others.", "The class leaves out the moments of the 4f electrons that are held in the core, and so holds only while those have no order of their own.", "The values leave out spin–orbit coupling.", "The remaining notes are on the crystal's structure and ground state.", "Tb is calculated as trivalent, with its 4f electrons held in the core, so their moment and levels are left out. Its PAW file is pslibrary's, regenerated with an added f projector that was set by agreement with VASP.", "Tb's filled 4f level can really lie above the anions' bands, and narrow the gap greatly.", "In our tests on oxides, the gap in r²SCAN with a U missed measured ones by 0.5 eV on average, and was about as often too wide as too narrow.", "The ground state's values with spin–orbit coupling are our DFT code's without it, plus the changes that VASP finds in r²SCAN+U, since our DFT code can't add it with our PAW files that hold 4f electrons in the core.", "r²SCAN+U can choose the wrong magnetic order, or give one to a crystal that really has none."], "caution": "The crystal's structure or ground state is in some doubt; see the notes after the results.", "structure": {"cell": {"a": 5.125, "c": 9.782}, "sites": [["Tb", "2b", 0, 0, 0], ["Cr", "2c", "1/3", "2/3", 0.25], ["Te", "2d", "2/3", "1/3", 0.25], ["O", "12i", 0.009, 0.3665, 0.6407]], "relaxed_in": "r²SCAN+U (U = 1 eV on Cr)", "starting_structure": "a calculated one from the Materials Project"}, "values": {"is_altermagnet_without_4f_moments": false, "largest_spin_moment_within_a_sphere_without_4f_moments_μB": 2.43}, "ground_state": {"method": "r²SCAN+U", "program": "our DFT code", "energy_above_hull_meV_per_atom": 0, "magnetic_order_without_4f_moments": "antiferromagnetic"}, "notes_on_the_results": {"notes": ["In the calculated order, spins are opposed in 2/3 of the Cr–Cr pairs at 5.13 Å and in 1/3 at 5.72 Å. The real crystal's pattern can be another.", "It isn't an altermagnet, since a translation takes one spin's atoms to the other's, which makes the two spins' bands the same at every k-point. None of the orders that were searched is one.", "The remaining notes are on the crystal's structure and ground state.", "Learned potentials relaxed some other structures of this formula and put them higher, and DFT didn't calculate them, so one may still be lower."]}}